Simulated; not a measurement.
{"formula": "Ti3Nb13", "space_group": "Amm2", "property": "electric field gradients and quadrupole couplings", "method": {"name": "r²SCAN", "program": "dft", "known_error": "In our tests on 74 crystals, 83 quadrupole couplings of various elements lay typically 10% from the measured ones, and within 25% four times in five, though small ones can be far off."}, "notes": ["The gradients are for atoms at rest. Vzz is the tensor's principal value of largest size. A coupling is the size of eQVzz/h, for the isotope's tabulated quadrupole moment Q (Stone, IAEA, INDC(NDS)-0833, 2021). A site's number counts its element's sites in the structure's order."], "caution": "Some of these results are doubtful; see the notes after them.", "structure": {"cell": {"a": 6.593, "b": 9.296, "c": 9.323}, "sites": [["Ti", "2a", 0, 0, 0], ["Ti", "4c", 0.2596, 0, 0.2555], ["Nb", "2a", 0, 0, 0.5038], ["Nb", "2b", 0.5, 0, 0.0017], ["Nb", "2b", 0.5, 0, 0.5057], ["Nb", "4c", 0.2505, 0, 0.7537], ["Nb", "4d", 0, 0.2472, 0.7555], ["Nb", "4e", 0.5, 0.2483, 0.7536], ["Nb", "8f", 0.2498, 0.2488, 0.5039]], "relaxed_in": "r²SCAN", "starting_structure": "a calculated one from the Alexandria database"}, "values": {"sites": {"Ti1": {"Vzz_1e21_V_per_m2": 1.0, "asymmetry": 0.81, "isotope": "49Ti", "quadrupole_coupling_size_MHz": 5.96, "highest_NQR_line_MHz": 1.19}, "Ti2": {"Vzz_1e21_V_per_m2": 0.86, "asymmetry": 0.17, "isotope": "49Ti", "quadrupole_coupling_size_MHz": 5.12, "highest_NQR_line_MHz": 1.09}, "Nb1": {"Vzz_1e21_V_per_m2": -1.96, "asymmetry": 0.36, "Vzz_axis": "along b", "isotope": "93Nb", "quadrupole_coupling_size_MHz": 15.2, "highest_NQR_line_MHz": 2.5}, "Nb2": {"Vzz_1e21_V_per_m2": -1.75, "asymmetry": 0.04, "Vzz_axis": "along b", "isotope": "93Nb", "quadrupole_coupling_size_MHz": 13.5, "highest_NQR_line_MHz": 2.25}, "Nb3": {"Vzz_1e21_V_per_m2": -1.62, "asymmetry": 0.57, "Vzz_axis": "along b", "isotope": "93Nb", "quadrupole_coupling_size_MHz": 12.5, "highest_NQR_line_MHz": 2.03}, "Nb4": {"Vzz_1e21_V_per_m2": 1.87, "asymmetry": 0.38, "Vzz_axis": "at 25° to its shortest bond (to Ti)", "isotope": "93Nb", "quadrupole_coupling_size_MHz": 14.5, "highest_NQR_line_MHz": 2.39}, "Nb5": {"Vzz_1e21_V_per_m2": 1.73, "asymmetry": 0.71, "Vzz_axis": "at 37° to its shortest bond (to Nb)", "isotope": "93Nb", "quadrupole_coupling_size_MHz": 13.4, "highest_NQR_line_MHz": 2.13}, "Nb6": {"Vzz_1e21_V_per_m2": 2.01, "asymmetry": 0.9, "Vzz_axis": "at 37° to its shortest bond (to Ti)", "isotope": "93Nb", "quadrupole_coupling_size_MHz": 15.5, "highest_NQR_line_MHz": 2.41}, "Nb7": {"Vzz_1e21_V_per_m2": 1.87, "asymmetry": 0.65, "Vzz_axis": "at 23° to its shortest bond (to Nb)", "isotope": "93Nb", "quadrupole_coupling_size_MHz": 14.5, "highest_NQR_line_MHz": 2.33}}}, "ground_state": {"method": "r²SCAN", "program": "dft", "energy_above_hull_meV_per_atom": 23, "magnetic_order": "none"}, "notes_on_the_results": {"notes": ["At Nb1, a coarser mesh of k-points changes the gradient by 11%.", "At Nb2, a coarser mesh of k-points changes the gradient by 8%.", "At Nb3, a coarser mesh of k-points changes the gradient by 11%.", "At Nb4, a coarser mesh of k-points changes the gradient by 10%.", "At Nb5, a coarser mesh of k-points changes the gradient by 8%.", "At Nb6, a coarser mesh of k-points changes the gradient by 5%.", "At Nb7, a coarser mesh of k-points changes the gradient by 7%.", "By Löwdin's projections, Nb1's d orbitals hold 4.40 electrons, and dxy + dx²−y² − (dxz + dyz)/2 − dz² is −0.02, with z along the axis of Vzz; Nb4's d orbitals hold 4.41 electrons, and dxy + dx²−y² − (dxz + dyz)/2 − dz² is −0.01, with z along the axis of Vzz; Nb6's d orbitals hold 4.41 electrons, and dxy + dx²−y² − (dxz + dyz)/2 − dz² is −0.03, with z along the axis of Vzz. These counts move charge from anions to cations, so they compare only between sites with like neighbours, and to about 0.03 electron. A positive imbalance makes Vzz more positive, but uneven p orbitals, which aren't counted, often outweigh it.", "At Ti1 and Ti2, a coarser mesh of k-points may change the gradient by up to a quarter, or by 0.04 × 10²¹ V/m² where it is small.", "Where the asymmetry is near 1, Vzz's sign and axis say little."]}, "run_times": {"this_property": ["r²SCAN single point with electric field gradients, 2 runs (16 atoms): 22 s (320 k-points) and 41 s (640 k-points) on 16 vCPUs (AMD EPYC).", "r²SCAN single point (16 atoms, 320 k-points): 33 s on 16 vCPUs (AMD EPYC).", "Together these used 26 vCPU-minutes."]}}